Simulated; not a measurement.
{"formula": "Nd3MnAlS7", "space_group": "P6_3", "property": "dielectric response", "method": {"name": "r²SCAN finite displacements for the vibrations and the Born charges, by forces and Berry phases, and HSE06 perturbation theory for the electronic permittivity, at 0 K, in its magnetic order", "program": "our DFT code", "known_error": "In our tests of this method on magnetic insulators in which HSE06 gave a value, most of them with a U, the electronic permittivity was typically 5% from the measured one (12 crystals, whose mean errors reached 10%), and the static one typically 7% (15, many measured at room temperature, whose mean errors reached 21%), but no tested crystal had 4f in the core."}, "notes": ["The indices and the reflectance, at normal incidence, hold well below the gap and above the vibrations, and the polarisability is by Clausius and Mossotti's relation. A single permittivity is a mean over directions, and the single index and the reflectance follow from the mean electronic permittivity. The principal indices are listed lowest first, and the birefringence is their spread.", "Tensors have x along a and y in the plane of a and b, and a Born tensor is that of the atom at its site's listed position, with a row for each direction of the field. An element's sites are numbered in the structure's order.", "The listed frequencies are harmonic, at Γ and transverse, with each degenerate set given once. Stability away from Γ wasn't calculated.", "The static permittivity is for a cell that keeps its shape, so it leaves out any part from a piezoelectric strain.", "The remaining notes are on the crystal's structure and ground state.", "Nd is calculated as trivalent, with its 4f electrons held in the core, so their moment and levels are left out. Its PAW file is pslibrary's, regenerated with an added f projector that was set by agreement with VASP.", "r²SCAN can choose the wrong magnetic order, or give one to a crystal that really has none."], "caution": "Some of these results are doubtful; see the notes after them.", "structure": {"cell": {"a": 10.009, "c": 6.146}, "sites": [["Nd", "6c", 0.1466, 0.3774, 0], ["Mn", "2a", 0, 0, 0.3016], ["Al", "2b", "1/3", "2/3", 0.4213], ["S", "2b", "1/3", "2/3", 0.783], ["S", "6c", 0.0951, 0.2373, 0.565], ["S", "6c", 0.0981, 0.5776, 0.2735]], "relaxed_in": "r²SCAN", "starting_structure": "a calculated one from the Materials Project"}, "values": {"static_permittivity": 16.4, "electronic_permittivity": 6.28, "ionic_permittivity": 10.1, "refractive_index": 2.51, "principal_refractive_indices": [2.502, 2.502, 2.517], "birefringence": 0.015, "reflectance_below_the_gap": 0.185, "electronic_polarisability_Å3_per_formula_unit": 40.6, "static_permittivity_tensor": [[15.4, 0, 0], [0, 15.4, 0], [0, 0, 18.4]], "electronic_permittivity_tensor": [[6.26, 0, 0], [0, 6.26, 0], [0, 0, 6.33]], "born_charges_e": [{"site": "Nd", "mean": 4.15, "tensor": [[3.56, -0.16, 0.21], [-0.07, 5.12, 0.54], [0.23, 0.1, 3.77]]}, {"site": "Mn", "mean": 2.29, "tensor": [[1.96, -0.01, 0], [0.01, 1.96, 0], [0, 0, 2.96]]}, {"site": "Al", "mean": 2.6, "tensor": [[2.39, 0.06, 0], [-0.06, 2.39, 0], [0, 0, 3.02]]}, {"site": "S1", "mean": -2.38, "tensor": [[-2.25, -0.01, 0], [0.01, -2.25, 0], [0, 0, -2.65]]}, {"site": "S2", "mean": -2.64, "tensor": [[-2.73, -0.06, 0.12], [-0.15, -2.29, -0.37], [0.04, -0.22, -2.9]]}, {"site": "S3", "mean": -2.35, "tensor": [[-2.59, 0.26, 0.23], [0.3, -2.48, -0.17], [0.36, -0.15, -1.99]]}], "infrared_active_frequencies_cm-1": [52, 78, 88, 92, 130, 147, 151, 164, 170, 175, 205, 208, 217, 218, 234, 258, 264, 280, 297, 356, 428, 475], "permittivity_that_each_adds": [0.15, 0.08, 0.15, 0.07, 0.02, 2.18, 2.2, 0.09, 1.09, 0.99, 1.26, 0.01, 0.02, 0.52, 0.04, 0.67, 0.04, 0.15, 0.01, 0.01, 0.27, 0.14], "other_optical_frequencies_cm-1": [76, 78, 85, 89, 104, 124, 134, 150, 174, 186, 188, 201, 203, 224, 231, 240, 255, 259, 266, 277, 291, 358, 444, 479], "highest_polar_longitudinal_frequency_cm-1": 496}, "ground_state": {"method": "r²SCAN", "program": "our DFT code", "energy_above_hull_meV_per_atom": 0, "magnetic_order_without_4f_moments": "antiferromagnetic"}, "notes_on_the_results": {"notes": ["Perturbation theory here doesn't take r²SCAN with spin, so the electronic permittivity is HSE06's, on the same structure. The field's k-mesh was a little too coarse. So HSE06's response is corrected by half of the change that PBEsol+U shows from that mesh to a converged one, since HSE06's electronic permittivity changed by about that share in our tests. Uncorrected, the mean electronic permittivity is 6.19.", "Of the 10.1 that the ions add to the mean permittivity, 2.20 comes from the vibration at 151 cm⁻¹ (kinetic energy 51% S, 25% Nd and 24% Mn), 2.18 from that at 147 cm⁻¹ (46% S, 35% Nd and 16% Al) and 1.26 from that at 205 cm⁻¹ (69% S and 22% Mn). The lowest vibration that adds 0.1 or more is at 52 cm⁻¹ (84% Nd and 14% S), and adds 0.15. The polar vibrations' mean frequency, weighted by what each adds and taken over inverse squares, is 155 cm⁻¹.", "The lowest optical vibration's kinetic energy is 84% Nd and 14% S, and the highest one's 62% Al and 38% S.", "For comparison, the crystal was relaxed again and calculated wholly in PBEsol, with a U of 3.9 eV on Mn. Its volume there is 3.6% smaller. Its gap on the k-mesh is then 2.20 eV. That gives a mean electronic permittivity of 7.62 and a static one of 17.5, with the lowest vibration at 52 cm⁻¹. That relaxation, and any run in PBEsol with phonons or Berry phases, count in this record's times, but not in its values.", "The remaining notes are on the crystal's structure and ground state.", "Without a U, the gap in r²SCAN of a compound with moments on an open d shell can be several times too narrow."]}, "run_times": {"this_property": ["Our DFT code, r²SCAN finite-difference Γ-point phonons with their ground state (24 atoms, 45 k-points, spin-polarised): 18 min on 16 vCPUs (AMD EPYC).", "Our DFT code, r²SCAN single point with Berry-phase polarisation, 25 runs (24 atoms, 45 k-points, spin-polarised): 26 to 76 s each on 16 vCPUs, summing to 20 min.", "Our DFT code, HSE06 single point (24 atoms, 12 k-points, spin-polarised): 3.1 min on 16 vCPUs (Intel Xeon).", "Our DFT code, HSE06 DFPT permittivity and Born charges with their ground state (24 atoms, 12 k-points, spin-polarised): 26 min on 32 vCPUs (Intel Xeon).", "Our DFT code, PBEsol+U single point (24 atoms, 36 k-points, spin-polarised): 78 s on 4 vCPUs (Intel Xeon).", "Our DFT code, PBEsol+U single point, 2 runs (24 atoms, 96 k-points, spin-polarised): 30 to 33 s each on 16 vCPUs (AMD EPYC).", "Our DFT code, PBEsol+U single point with band energies, 7 runs (24 atoms, 96 k-points, spin-polarised): from 38 s (bands at 21 k-points) to 3.2 min (bands at 88 k-points) on 16 vCPUs, summing to 12 min.", "Our DFT code, PBEsol+U DFPT permittivity and Born charges with their ground state (24 atoms, 12 k-points, spin-polarised): 70 s on 16 vCPUs (AMD EPYC).", "Our DFT code, PBEsol+U DFPT permittivity and Born charges with their ground state (24 atoms, 45 k-points, 288-point k-mesh for the field's response in a reduced basis, spin-polarised): 8.5 min on 32 vCPUs (Intel Xeon).", "Our DFT code, PBEsol+U relaxation (24 atoms, 36 k-points, spin-polarised, 9 steps): 2.4 min on 16 vCPUs (AMD EPYC).", "Our DFT code, PBEsol+U DFPT Γ-point phonons, permittivity and Born charges with their ground state (24 atoms, 45 k-points, 288-point k-mesh for the field's response in a reduced basis, spin-polarised): 28 min on 32 vCPUs (Intel Xeon).", "Together these used 49 vCPU-hours."]}}